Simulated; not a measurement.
{"series": "Gases through graphene with a single C vacancy", "what_changes": "the gas", "about": "These values are gathered from the members' own records, and the series may have further members that aren't given here. A pair of members is compared in the methods that have both. The methods disagree on it if two put it in opposite orders, each by more than any stated margin, and it's otherwise too close to tell if one is within that margin. Signs are counted likewise. A percentage is null where the mean size is within the margin. Agreement between methods doesn't show that they're right.", "quantities": [{"quantity": "the highest saddle on the lowest way through that was found, over the free gas and the empty sheet (negative where it's no barrier to a molecule that comes from the gas), in eV", "methods_and_checks": ["Plane-wave PAW DFT in VASP 6.6.1, on a neutral, free-standing sheet. r²SCAN+rVV10 (in TaS₂ and NbS₂, rev-vdW-DF2) relaxed the minima and paths, which the learned potential PET-MAD-S 1.6 proposed, and the other functionals are single points at its structures. Energies are static, with no zero-point terms. This kind missed four of its five marks against measurements, in r²SCAN+rVV10, one of them only for want of two rates. The barriers out of bilayer silica's cage for Ar, Kr and Xe are 1% under, 11% over and 22% over those that we infer from release temperatures on Ru (Zhong et al., Adv. Funct. Mater. 29, 1806583), so their rise from Ar to Xe is 57% too steep. Ten wells on graphene are 19% deeper in all than values scaled from graphite's, and neon's twice as deep. Three wells' heights are within 4%. Of twelve measured limits on rates through perfect sheets, ten are met, and for two we have no rate. We found no measured barrier for a known vacancy, boundary or hole, so those are unchecked. The search can miss a lower path or minimum. Eight random cases were searched again, harder and from another seed: seven gave the same within 2 meV, and one a top 16% higher. In cells 1.8 times as large, three cases on graphene and h-BN had tops and wells within 7%. The other functionals are at the main one's lattice constant, so part of their spread is strain. In graphene and h-BN, RPBE gains about 0.8 eV for each Å by which the sheet's bonds lengthen in all, which can be most of a low barrier, and rev-vdW-DF2 a third of that. On the chalcogenides that turns the relaxations' noise into up to 0.01 eV, or all of helium's well. "], "members": [{"member": "H₂", "note": "There is no barrier to give, as the learned potential found no way on which the gas came through whole and left the sheet's atoms in their places. DFT didn't test that. The search met a minimum in which the gas has broken, 3.24 eV under the free gas in r²SCAN+rVV10, which includes any change in the sheet's own form. The barrier to that wasn't calculated."}, {"member": "He", "note": "In r²SCAN+rVV10 the cell's moment at the top isn't that of the empty sheet and the free gas, so the top and any rate assume that the spin changes freely on the way.", "r²SCAN+rVV10": 3.56, "HSE06+D3(BJ)": 3.43, "rev-vdW-DF2": 3.36, "RPBE+D3(0)": 3.57}, {"member": "Ne", "note": "Another proposed path gave no reliable top, and could be lower.", "r²SCAN+rVV10": 6.7, "HSE06+D3(BJ)": 7.03, "rev-vdW-DF2": 6.65, "RPBE+D3(0)": 6.8}, {"member": "Ar", "r²SCAN+rVV10": 9.07, "HSE06+D3(BJ)": 9.27, "rev-vdW-DF2": 8.73, "RPBE+D3(0)": 9.16}], "agreement": {"margin": 0.05, "all methods": {"on_each_member's_sign": {"agree": 3, "disagree": 0}, "on_each_pair's_order": {"agree": 3, "disagree": 0}}, "HSE06+D3(BJ) against r²SCAN+rVV10": {"on_each_member's_sign": {"agree": 3, "disagree": 0}, "on_each_pair's_order": {"agree": 3, "disagree": 0}, "mean_difference": 0.133, "mean_absolute_difference_as_percent_of_the_mean_size": 3.4, "mean_absolute_difference_in_changes_between_members_as_percent_of_their_mean_size": 8.3}, "rev-vdW-DF2 against r²SCAN+rVV10": {"on_each_member's_sign": {"agree": 3, "disagree": 0}, "on_each_pair's_order": {"agree": 3, "disagree": 0}, "mean_difference": -0.197, "mean_absolute_difference_as_percent_of_the_mean_size": 3.1, "mean_absolute_difference_in_changes_between_members_as_percent_of_their_mean_size": 5.3}, "RPBE+D3(0) against r²SCAN+rVV10": {"on_each_member's_sign": {"agree": 3, "disagree": 0}, "on_each_pair's_order": {"agree": 3, "disagree": 0}, "mean_difference": 0.0667, "mean_absolute_difference_as_percent_of_the_mean_size": 1.0, "mean_absolute_difference_in_changes_between_members_as_percent_of_their_mean_size": 1.6}}}, {"quantity": "the lowest unbonded minimum that was found at the opening before any hump of the way through, from above, over the free gas and the empty sheet (negative where it binds), in eV", "methods_and_checks": ["Plane-wave PAW DFT in VASP 6.6.1, on a neutral, free-standing sheet. r²SCAN+rVV10 (in TaS₂ and NbS₂, rev-vdW-DF2) relaxed the minima and paths, which the learned potential PET-MAD-S 1.6 proposed, and the other functionals are single points at its structures. Energies are static, with no zero-point terms. This kind missed four of its five marks against measurements, in r²SCAN+rVV10, one of them only for want of two rates. The barriers out of bilayer silica's cage for Ar, Kr and Xe are 1% under, 11% over and 22% over those that we infer from release temperatures on Ru (Zhong et al., Adv. Funct. Mater. 29, 1806583), so their rise from Ar to Xe is 57% too steep. Ten wells on graphene are 19% deeper in all than values scaled from graphite's, and neon's twice as deep. Three wells' heights are within 4%. Of twelve measured limits on rates through perfect sheets, ten are met, and for two we have no rate. We found no measured barrier for a known vacancy, boundary or hole, so those are unchecked. The search can miss a lower path or minimum. Eight random cases were searched again, harder and from another seed: seven gave the same within 2 meV, and one a top 16% higher. In cells 1.8 times as large, three cases on graphene and h-BN had tops and wells within 7%. The other functionals are at the main one's lattice constant, so part of their spread is strain. In graphene and h-BN, RPBE gains about 0.8 eV for each Å by which the sheet's bonds lengthen in all, which can be most of a low barrier, and rev-vdW-DF2 a third of that. On the chalcogenides that turns the relaxations' noise into up to 0.01 eV, or all of helium's well. "], "members": [{"member": "H₂", "r²SCAN+rVV10": -0.05, "HSE06+D3(BJ)": -0.061, "rev-vdW-DF2": -0.055, "RPBE+D3(0)": -0.064}, {"member": "He", "r²SCAN+rVV10": -0.013, "HSE06+D3(BJ)": -0.019, "rev-vdW-DF2": -0.018, "RPBE+D3(0)": -0.023}, {"member": "Ne", "r²SCAN+rVV10": -0.056, "HSE06+D3(BJ)": -0.03, "rev-vdW-DF2": -0.035, "RPBE+D3(0)": -0.033}, {"member": "Ar", "r²SCAN+rVV10": -0.101, "HSE06+D3(BJ)": -0.098, "rev-vdW-DF2": -0.092, "RPBE+D3(0)": -0.081}], "agreement": {"margin": 0.02, "all methods": {"on_each_member's_sign": {"agree": 3, "disagree": 0, "too_close_to_tell": 1}, "on_each_pair's_order": {"agree": 3, "disagree": 0, "too_close_to_tell": 3}}, "HSE06+D3(BJ) against r²SCAN+rVV10": {"on_each_member's_sign": {"agree": 3, "disagree": 0, "too_close_to_tell": 1}, "on_each_pair's_order": {"agree": 4, "disagree": 0, "too_close_to_tell": 2}, "mean_difference": 0.003, "mean_absolute_difference_as_percent_of_the_mean_size": 20.9, "mean_absolute_difference_in_changes_between_members_as_percent_of_their_mean_size": 44.4}, "rev-vdW-DF2 against r²SCAN+rVV10": {"on_each_member's_sign": {"agree": 3, "disagree": 0, "too_close_to_tell": 1}, "on_each_pair's_order": {"agree": 4, "disagree": 0, "too_close_to_tell": 2}, "mean_difference": 0.005, "mean_absolute_difference_as_percent_of_the_mean_size": 18.2, "mean_absolute_difference_in_changes_between_members_as_percent_of_their_mean_size": 34.1}, "RPBE+D3(0) against r²SCAN+rVV10": {"on_each_member's_sign": {"agree": 3, "disagree": 0, "too_close_to_tell": 1}, "on_each_pair's_order": {"agree": 3, "disagree": 0, "too_close_to_tell": 3}, "mean_difference": 0.00475, "mean_absolute_difference_as_percent_of_the_mean_size": 30.5, "mean_absolute_difference_in_changes_between_members_as_percent_of_their_mean_size": 52.2}}}]}